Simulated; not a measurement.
{"step": "CoH(tmeda)Cl* → Co(tmeda)Cl* + H*", "abbreviations": {"tmeda": "tetramethylethylenediamine, C6H16N2"}, "face": "CoAl(110)", "about": "Part of a network of reactions for the thermal atomic layer deposition of CoAl on itself. The slab was cut from the crystal at rev-vdW-DF2's lattice (a = 2.839 Å), and is 6.2 Å thick, with its lowest 50% of atoms held and Al and Co outermost. It's the face that NiAl and RhAl have lowest in rev-vdW-DF2, and its surface energy is 5% above that of CoAl's own lowest, (210), at the middle of the film's range of chemical potentials. In rev-vdW-DF2's tests of this slab with Cl, CO and an adatom, a finer k-mesh than the energies' moved an energy of adsorption by up to 0.02 eV (0.8%), a wider cell (where the site was the same) by 0.006 eV (0.3%), and more held layers by 0.04 eV (1.9%), where the percentages are of those energies' mean size. The clean slab has no moment in rev-vdW-DF2, but r²SCAN+rVV10 has a magnetic state that is 41 meV an atom lower, which isn't used.", "method": "Plane-wave PAW DFT in our DFT code. rev-vdW-DF2 made the structures and vibrations, from starts that learned potentials proposed, and r²SCAN+rVV10, optB88-vdW and RPBE are single points on those structures. optB88-vdW is close kin to rev-vdW-DF2, so their agreement shows little, and RPBE has no dispersion, so it binds large fragments too weakly. A star marks what is adsorbed. Each fragment is alone in its cell on a clean face, where a film that grows is crowded and rough. Energies are electronic, with no zero-point energy unless they say so. The slab is Al56Co56, with its lowest 56 atoms held, in a cell of 1.60 nm² by 25 Å, with a dipole correction. Its k-mesh is 2×2 shifted for structures and 2×2 shifted for energies, which are extrapolated from a Gaussian smearing of 0.2 eV. Each energy had a search for lower electronic states. rev-vdW-DF2's also tested for a magnet, and the other methods have spin only where it found one. Wavenumbers are with the slab held still, so by the reduced mass the stretch of a bond to one of its atoms is too low, by up to about half where that atom is much the lighter. Reactants and products are each at their lowest found, and apart, from runs that aren't among those timed here. Atoms count as bonded within 1.22 times the sum of their covalent radii plus 0.1 Å, and hollows of different stacking aren't told apart.", "search": "The learned potential PET-MAD began 18 scans and 40 guesses with the bonds half made, and refined the lowest, which it also tried at 24 other places. Another learned potential climbed from 32 copies of the lowest tops. DFT tried 5 of the lowest paths, and a lower one may exist. Moves between sites and conformers are taken to be faster than the step. One calculator jumped between all these structures, which is the likely cause of any warning on its trajectory's energy.", "known_errors": ["Against 15 barriers of small molecules on Ru, Rh, Ir and NiAl, derived from measurements (three are those of functionals that match molecular beams, one of them RPBE), the mean absolute error was 0.41 eV (46% of the mean size) in rev-vdW-DF2, 0.50 (55%) in r²SCAN+rVV10, 0.35 (39%) in optB88-vdW and 0.16 (18%) in RPBE. On average rev-vdW-DF2 put the 7 from the gas 0.56 eV (77%) too low, the 5 splittings on the surface 0.29 eV (31%) too low and the 3 recombinations 0.28 eV (22%) too high. In rev-vdW-DF2, 29 differences between them of over 0.2 eV (0.87 on average) were 58% off, and 86% had the right sign. So rev-vdW-DF2 missed our pass mark (0.2 eV and 25%, with differences under 50% off and 85% right in sign). RPBE met it. Trends between faces are barely tested. No measured case had a halogen, a precursor or a large ligand, or was on Mo or a silicide.", "In all 26 whole reactions that were checked against tabulated enthalpies (of metal halides, carbonyls and RuO₄), all four methods put the way from the gaseous precursor to the film too far uphill, by a mean 1.6 to 1.9 eV a molecule (47% to 57% of the mean size). Their spread doesn't show this error, and how it's shared among the steps is unknown.", "A random 162 steps were searched again on PET-MAD alone, about three times as hard and from another seed. In rev-vdW-DF2 its top was over 0.1 eV lower (about 14% of a typical barrier) in 24, and that much higher in 11. Only 10 of the lower ones were converged saddles that lead to the products, and those were at most 0.5 eV lower.", "As a test of the program alone, VASP made r²SCAN+rVV10 single points on the same structures for 1099 steps of smaller fragments without spin. Its barriers differed from our DFT code's by a mean 0.004 eV (0.6% of their mean size), and by at most 0.03."], "outcome": "The top is a saddle that was converged on DFT's forces, with a negative curvature along its mode. DFT relaxations from its two sides gave the structures before and after it. Those could stop at 0.05 eV/Å, so either may be a shelf and no true minimum.", "top_above_the_reactants_eV": {"rev-vdW-DF2": 0.3, "optB88-vdW": 0.27, "RPBE": 0.32}, "reaction_energy_eV": {"rev-vdW-DF2": 0.0, "optB88-vdW": 0.0, "RPBE": 0.01, "signs": "too near zero to tell"}, "rates": {"about": "By transition-state theory, at kT/h over the highest in free energy of the top and the two sides, with no tunnelling, diffusion or count of equivalent paths. Where two fragments meet, a constant is per site, and is to be multiplied by both coverages. The adsorbate's atoms vibrate harmonically on a rigid slab, with imaginary modes and those under 50 cm⁻¹ raised to that, which understates the entropy of what is loosely bound.", "°C": [200, 300, 400], "forward": {"rev-vdW-DF2_zero_point_change_to_the_top_eV": -0.04, "rev-vdW-DF2_prefactor_over_the_top_at_300_°C_per_s": "6.1e+12", "log10_rate_constant_per_s": {"rev-vdW-DF2": [10.0, 10.5, 10.9], "r²SCAN+rVV10": [10.5, 10.9, 11.2], "optB88-vdW": [10.3, 10.8, 11.1], "RPBE": [9.7, 10.3, 10.7], "range": [0.8, 0.6, 0.5], "range_without_RPBE": [0.5, 0.4, 0.3]}}, "backward": {"rev-vdW-DF2_zero_point_change_to_the_top_eV": -0.02, "rev-vdW-DF2_prefactor_over_the_top_at_300_°C_per_s": "7.6e+12", "log10_rate_constant_per_s": {"rev-vdW-DF2": [9.8, 10.4, 10.8], "r²SCAN+rVV10": [9.7, 10.3, 10.7], "optB88-vdW": [10.1, 10.6, 11.0], "RPBE": [9.7, 10.3, 10.7], "range": [0.4, 0.3, 0.3], "range_without_RPBE": [0.4, 0.3, 0.3]}}}, "in_rev-vdW-DF2": {"apart": {"CoH(tmeda)Cl*": "Co to 2 Al and 1 Co; Cl to 1 Al and 2 Co; H to 1 Co", "Co(tmeda)Cl*": "Co to 2 Al and 1 Co; Cl to 1 Co", "H*": "H to 2 Co"}, "along_the_path": {"before": {"parting_Co1–H27_Å": 1.65, "bonded": "Co to 2 Al and 1 Co; Cl to 1 Co; H to 1 Co"}, "top": {"eV_against_the_top_on_the_structures_mesh": 0.0, "parting_Co1–H27_Å": 2.54, "bonded": "Co to 2 Al and 1 Co; Cl to 1 Co; H to 1 Co"}, "after": {"eV_against_the_top_on_the_structures_mesh": -0.05, "parting_Co1–H27_Å": 3.26, "bonded": "Co to 2 Al and 1 Co; Cl to 1 Co; H to 1 Co"}}, "at_the_top": {"bonds_to_the_slab_Å": {"Co1–Al(s)": [2.41, 2.44], "Co1–Co(s)": [2.56], "Cl26–Co(s)": [2.29], "H27–Co(s)": [1.51]}, "own_bonds_Å": {"Co1–N6": 2.18, "C2–N6": 1.48, "N6–C7": 1.48, "N6–C11": 1.48, "C11–C14": 1.51, "Co1–N17": 2.23, "C14–N17": 1.49, "N17–C18": 1.48, "N17–C22": 1.48, "Co1–Cl26": 2.31}, "bader_charge_e": -0.66, "bader_charges_e": {"Co1": 0.05, "C2": 0.29, "N6": -0.94, "C7": 0.29, "C11": 0.31, "C14": 0.31, "N17": -0.94, "C18": 0.29, "C22": 0.29, "Cl26": -0.58}, "work_function_eV": {"clean": 5.01, "with_it": 3.75}, "d_band_centre_of_the_bonded_atoms_when_clean_eV": -0.72, "moment_of_the_cell_μB": 2.49, "largest_move_of_a_slab_atom_Å": 0.18, "wavenumbers_cm-1": "395i 49 57 62 80 97 104 131 139 172 179 193 208 224 230 236 248 262 274 298 312 369 395 411 436 440 458 474 582 759 784 921 935 982 989 999 1024 1053 1074 1077 1103 1139 1161 1190 1219 1221 1263 1271 1335 1366 1382 1385 1408 1411 1413 1419 1420 1425 1435 1437 1440 1445 1449 1454 1846 2861 2877 2881 2894 2894 2903 2916 2946 2977 2979 2988 3002 3036 3042 3045 3052", "structure_Å": "Co1 0.00 0.00 1.82; C2 -1.70 -2.00 3.43; H3 -2.22 -2.32 2.52; H4 -2.34 -2.24 4.31; H5 -0.76 -2.56 3.50; N6 -1.43 -0.55 3.38; C7 -2.73 0.15 3.30; H8 -3.27 -0.19 2.40; H9 -2.59 1.23 3.21; H10 -3.35 -0.08 4.19; C11 -0.70 -0.17 4.61; H12 0.14 -0.87 4.73; H13 -1.36 -0.28 5.50; C14 -0.20 1.26 4.52; H15 0.31 1.54 5.47; H16 -1.04 1.95 4.39; N17 0.72 1.44 3.37; C18 2.09 1.04 3.74; H19 2.11 0.00 4.10; H20 2.49 1.71 4.53; H21 2.75 1.10 2.86; C22 0.75 2.88 3.04; H23 1.12 3.47 3.90; H24 1.43 3.06 2.18; H25 -0.25 3.22 2.76; Cl26 1.41 -1.79 2.20; H27 -1.51 1.98 1.36; Al(s) 1.10 1.05 -0.08; Al(s) -1.32 -0.68 -0.08; Co(s) 1.04 -1.43 -0.03; Co(s) -1.24 1.76 -0.11"}}, "notes": ["Whatever has over nine atoms other than H is in a wider cell than the rest. Each energy is taken against its own cell's clean slab."], "doubts": ["Some of these results are doubtful; see the notes after them."], "notes_on_the_results": {"doubts": ["CoH(tmeda)Cl* has a moment, but r²SCAN+rVV10 would make the whole slab a magnet. So that method ran without spin, and its energy includes rev-vdW-DF2's change with spin, of -0.41 eV.", "CoH(tmeda)Cl* had the program's warning on its electronic state: unconfirmed state.", "Co(tmeda)Cl* has a moment, but r²SCAN+rVV10 would make the whole slab a magnet. So that method ran without spin, and its energy includes rev-vdW-DF2's change with spin, of -0.22 eV.", "The top has a moment, but r²SCAN+rVV10 would make the whole slab a magnet. So that method ran without spin, and its energy includes rev-vdW-DF2's change with spin, of -0.24 eV."]}, "run_times": ["a search for a fragment's poses with the learned potential PET-MAD (139 atoms): 920 s on 16 vCPUs (AMD EPYC).", "a search for a step's saddles with the learned potential PET-MAD (139 atoms): 2,125 s on 16 vCPUs (AMD EPYC).", "rev-vdW-DF2 search for a saddle and its ends in our DFT code, with the learned potential PET-MAD choosing the steps, 2 runs (139 atoms): 1,798 to 7,049 s each on 16 vCPUs (AMD EPYC).", "rev-vdW-DF2 relaxation of a slab in our DFT code (112 atoms): 90 s on 16 vCPUs (AMD EPYC).", "rev-vdW-DF2 single point on a slab in our DFT code, with a search for lower electronic states, 4 runs (112 to 139 atoms): 39 to 1,144 s each on 16 vCPUs (AMD EPYC).", "r²SCAN+rVV10 single point on a slab in our DFT code, with a search for lower electronic states, 2 runs (112 to 139 atoms): 229 to 518 s each on 16 vCPUs (AMD EPYC, Intel Xeon).", "optB88-vdW single point on a slab in our DFT code, with a search for lower electronic states, 2 runs (112 to 139 atoms): 59 to 2,836 s each on 16 vCPUs (AMD EPYC, Intel Xeon).", "RPBE single point on a slab in our DFT code, with a search for lower electronic states, 2 runs (112 to 139 atoms): 37 to 1,235 s each on 16 vCPUs (AMD EPYC, Intel Xeon).", "searches for saddles and their ends with a learned potential, and not DFT (139 atoms): 25 s on one shared H100.", "rev-vdW-DF2 force constants of an adsorbate by finite differences in our DFT code, 5 runs (139 atoms): 1,471 to 5,637 s each on 16 vCPUs (AMD EPYC, Intel Xeon)."]}